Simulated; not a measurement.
{"formula": "La2YAlO", "space_group": "P4/mmm", "property": "Bader charges", "method": {"name": "r²SCAN, with Bader's analysis of the density", "program": "our DFT code", "known_error": "In our tests on over 100 crystals, our DFT code's and VASP's mean charges of an element differed by 0.01 e in the median, and by about 0.3 e at most, in perchlorates, where our DFT code's match a calculation with all the electrons."}, "notes": ["A Bader charge is not an oxidation state: in a salt it's usually smaller, and in an alloy it also counts how the atoms share the space.", "Our own script averages the atoms' charges, and gives any maximum of the density on a bond between two like atoms of a non-metal or metalloid to those atoms.", "Electrons between the atoms, as in an electride, count as an atom's unless the density has a maximum there."], "structure": {"cell": {"a": 5.06, "c": 4.717}, "sites": [["La", "2e", 0, 0.5, 0.5], ["Y", "1a", 0, 0, 0], ["Al", "1c", 0.5, 0.5, 0], ["O", "1b", 0, 0, 0.5]], "relaxed_in": "r²SCAN", "starting_structure": "a calculated one from the Alexandria database"}, "values": {"mean_charges_e": {"La": 1.04, "Y": 1.27, "Al": -1.82, "O": -1.52}, "mean_basin_volumes_Å3": {"La": 25.4, "Y": 19.7, "Al": 38.0, "O": 12.3}}, "ground_state": {"method": "r²SCAN", "program": "our DFT code", "energy_above_hull_meV_per_atom": 51, "magnetic_order": "none"}, "run_times": {"this_property": ["Our DFT code, r²SCAN single point with Bader charges (5 atoms, 686 k-points): 13 s on 4 vCPUs (AMD EPYC)."]}}